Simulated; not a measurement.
{"formula": "Ti5Co2", "space_group": "C2/c", "property": "magnetic ground state among collinear orders", "method": {"name": "r²SCAN", "program": "dft", "known_error": "On metals of V to Ni other than oxides and halides in our tests, it told rightly whether a magnet has a net moment or is an antiferromagnet in 82 of 96, made strong magnets' net moments 14% too large on average, and gave moments to 13 of 22 that have no magnetic order. Its competing phases and elements may have used any of our builds. Put on one zero, their energies agreed within 0.13 meV per atom in nine of ten, but about one magnetic run in fifty ended in another state."}, "notes": ["r²SCAN puts the magnetic metals Cr, Fe and Co too low in energy beside many of their compounds, so one that has been made can seem unstable, most of all where that element is among its competing phases."], "values": {"magnetic_order": "none", "kind_of_order_is_decided_in_this_method": true, "net_moment_μB_per_formula_unit": 0.0}, "structure": {"cell": {"a": 13.648, "b": 5.577, "c": 5.618, "beta": 92.93}, "sites": [["Ti", "4e", 0, 0.0338, 0.25], ["Ti", "8f", 0.0916, 0.3703, 0.9574], ["Ti", "8f", 0.2242, 0.0522, 0.2804], ["Co", "8f", 0.1131, 0.2272, 0.5329]], "relaxed_in": "r²SCAN", "starting_structure": "a calculated one from the Alexandria database"}, "ground_state": {"method": "r²SCAN", "program": "dft", "energy_above_hull_meV_per_atom": 108}, "notes_on_the_results": {"notes": ["No lower state came from starting with parallel spins."]}}